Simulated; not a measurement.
{"formula": "ThAl3", "space_group": "P6_3/mmc", "property": "surface energy and work function", "of": {"face": "(0 0 0 1)", "termination": "ThAl3, with ThAl3 at 2.29 Å beneath it as cut"}, "method": {"name": "r²SCAN on a slab", "program": "dft", "known_error": "In our r²SCAN tests, work functions were 0.2 eV too low on average and up to 0.7 (37 faces of 16 crystals), and five elements' mean surface energies within 21% of measurement; compounds' are untested."}, "notes": ["The surface stress is rough: in our test on one face of a metal, it went from 0.8 to 1.9 N/m with the mesh and the thickness.", "The cut breaks 16.2 Al–Al (2.78 Å) and 16.2 Th–Al (3.18 Å) bonds per nm², for the two new faces together.", "The slab is bare and stoichiometric. A learned potential (PET-OMat) chose its cut and starting positions, from which r²SCAN relaxed it. A reconstruction may have been missed, and no other thickness was tried.", "The values leave out spin–orbit coupling."], "caution": "The crystal's structure or ground state is in some doubt; see the notes after the results.", "structure": {"cell": {"a": 6.539, "c": 4.585}, "sites": [["Th", "2c", "1/3", "2/3", 0.25], ["Al", "6h", 0.8608, 0.7216, 0.25]], "relaxed_in": "r²SCAN", "starting_structure": "a calculated one from the Materials Project", "slab": {"atoms": 24, "thickness_A": 13.8, "surface_cell": {"a": 6.54, "b": 6.54, "gamma": 120.0}}}, "values": {"surface_energy_J_per_m2": 1.31, "work_function_eV": 3.84, "tensile_surface_stress_averaged_over_directions_N_per_m": 2.0, "outer_atoms_move_out_from_slab_middle_A": {"Th": -0.12, "Al": 0.11}}, "ground_state": {"method": "r²SCAN", "program": "dft", "energy_above_hull_meV_per_atom": 0, "magnetic_order": "none"}, "notes_on_the_results": {"notes": ["The remaining notes are on the crystal's structure and ground state.", "Learned potentials relaxed some other structures of this formula and put them higher, and DFT didn't calculate them, so one may still be lower."]}, "run_times": {"this_property": ["The learned potential PET-OMat, first guess at the structure, which DFT may not use (8 atoms): 11 s on 4 vCPUs (Intel Xeon).", "The learned potential PET-OMat, screening and relaxations of candidate slabs, 3 runs (at most 112 atoms): from 28 s (1 face) to 2.1 min (11 faces) on 16 vCPUs (AMD EPYC), summing to 3.2 min.", "r²SCAN relaxation in a fixed cell, 3 runs (24 atoms, cell with vacuum, 5 steps): from 23 s (36 k-points) to 45 s (48 k-points) on 4 vCPUs (AMD EPYC 9R45), summing to 1.8 min.", "r²SCAN single point, 6 runs: from 10 s (8 atoms, 1,215 k-points) to 1.8 min (24 atoms, 108 k-points, cell with vacuum) on 4 vCPUs, summing to 4.7 min.", "Together these used 79 vCPU-minutes.", "These runs were for 3 cuts of its faces together."]}}